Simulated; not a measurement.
{"formula": "CuAu6", "space_group": "P4/mmm", "property": "Mössbauer parameters", "of": {"nucleus": "197Au"}, "method": {"name": "r²SCAN", "program": "dft", "known_error": "Those of linear gold(I) were 11 to 38% too small, and those of square-planar gold(III) up to 1.9 mm/s off, most of all where the measured one is near zero."}, "notes": ["Spin–orbit coupling is left out, which can move the gradients at and beside Au. In our tests it moved some heavy elements' by next to nothing, and Bi's in Bi₂Se₃ by over half.", "Where the asymmetry is near 1, the signs and Vzz's axis say little."], "caution": "The crystal's structure or ground state is in some doubt; see the notes after the results.", "values": {"sites": {"Au1": {"isomer_shift_mm_per_s": null, "quadrupole_splitting_mm_per_s": -1.64, "Vzz_1e21_V_per_m2": -15.4, "asymmetry": 0, "Vzz_axis": "along c"}, "Au2": {"isomer_shift_mm_per_s": null, "quadrupole_splitting_mm_per_s": -0.88, "Vzz_1e21_V_per_m2": -8.27, "asymmetry": 0, "Vzz_axis": "along c"}, "Au3": {"isomer_shift_mm_per_s": null, "quadrupole_splitting_mm_per_s": 0.94, "Vzz_1e21_V_per_m2": 7.85, "asymmetry": 0.92, "Vzz_axis": "along c"}}}, "structure": {"cell": {"a": 3.97, "c": 8.023}, "sites": [["Cu", "1a", 0, 0, 0], ["Au", "1b", 0, 0, 0.5], ["Au", "1c", 0.5, 0.5, 0], ["Au", "4i", 0, 0.5, 0.2537]], "relaxed_in": "r²SCAN", "starting_structure": "a calculated one from the Alexandria database"}, "ground_state": {"method": "r²SCAN", "program": "dft", "energy_above_hull_meV_per_atom": 64, "magnetic_order": "none"}, "notes_on_the_results": {"notes": ["The parameters are for atoms at rest. Velocities are for the γ ray of 77.3 keV. The splitting has the sign of eQVzz, for the ground level's tabulated quadrupole moment Q of +547 mb (Stone, IAEA, INDC(NDS)-0833, 2021). A site's number counts its element's sites in the structure's order.", "At Au1 the isomer shift comes out as +0.88 mm/s.", "At Au2 the isomer shift comes out as +0.34 mm/s.", "At Au3 the isomer shift comes out as +0.35 mm/s.", "By Löwdin's projections in the DFT code, Au1's d orbitals hold 9.77 electrons, and dxy + dx²−y² − (dxz + dyz)/2 − dz² is +0.04, with z along the axis of Vzz; Au2's d orbitals hold 9.80 electrons, and dxy + dx²−y² − (dxz + dyz)/2 − dz² is +0.01, with z along the axis of Vzz; Au3's d orbitals hold 9.76 electrons, and dxy + dx²−y² − (dxz + dyz)/2 − dz² is −0.02, with z along the axis of Vzz. These counts move charge from anions to cations, so they compare only between sites with like neighbours, and to about 0.03 electron. A positive imbalance makes Vzz more positive, but uneven p orbitals, which aren't counted, often outweigh it.", "The isomer shift is against a source in Pt, from the density at the nucleus by a straight line that is fitted to the measured shifts of 12 sites. It misses those by nearly a fifth of their range, so the shift isn't given as a value.", "The remaining notes are on the crystal's structure and ground state.", "Another structure of this formula, one from Alexandria in space group R-3m, lies 20 meV per atom below the crystal."]}, "run_times": {"this_property": ["r²SCAN single point with electric field gradients (7 atoms, 3,150 k-points): 76 s on 4 vCPUs (Intel Xeon).", "r²SCAN single point with electric field gradients on a coarser k-mesh as a check (7 atoms, 1,440 k-points): 51 s on 4 vCPUs (Intel Xeon).", "r²SCAN single point (7 atoms, 648 k-points): 17 s on 4 vCPUs (AMD EPYC).", "Together these used 9.6 vCPU-minutes."]}}